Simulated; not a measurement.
{"formula": "Ba8Au3N", "space_group": "C222", "property": "relaxed structure and formation energy", "method": {"name": "r²SCAN", "program": "dft", "known_error": "On alloys and other crystals with few anions or none in our tests, it missed measured formation enthalpies by 0.05 eV per atom and volumes by 1.5% on average. Its competing phases and elements may have used any of our builds. Put on one zero, their energies agreed within 0.13 meV per atom in nine of ten, but about one magnetic run in fifty ended in another state."}, "notes": ["A learned potential took the relaxation's first steps, and DFT finished it. No distortion of lower symmetry was looked for, except any that an order of spins or orbitals brings, so the crystal may be unstable against one.", "The values with spin–orbit coupling rest on a further run, with no atom moved. All the others leave it out.", "The hull is built from a list of measured and predicted phases of these elements, in the same method. Most of those were relaxed by a learned potential and then loosely by DFT, which in a few left the potential's cell as it was.", "In our tests the cohesive energies of 22 transition metals missed by 0.4 eV per atom on average, and a compound carries its elements' errors in proportion.", "The states at the Fermi level are averaged over about 0.1 eV.", "A label such as Ba1 counts that element's sites, in the structure's order.", "The formation energy is relative to bcc Ba, fcc Au and N₂ molecules.", "Our list of phases has no other structure of this formula, so none was compared."], "values": {"formation_energy_eV_per_atom": -0.529, "energy_above_hull_meV_per_atom": 40, "cohesive_energy_eV_per_atom": 3.14, "band_gap_eV": 0.0, "states_at_fermi_level_per_eV_per_atom": 0.66, "unenhanced_sommerfeld_coefficient_mJ_per_K2_per_mol_of_atoms": 1.55, "density_g_per_cm3": 5.14, "volume_Å3_per_atom": 45.9, "magnetic_order": "none", "formation_energy_with_spin_orbit_eV_per_atom": -0.528, "band_gap_with_spin_orbit_eV": 0.0, "states_at_fermi_level_with_spin_orbit_per_eV_per_atom": 0.68, "dimensions_of_bonding": 3, "is_polar": false, "nearest_neighbours_Å": {"Ba–N": 2.81, "Ba–Au": 3.24}, "neighbours": {"Ba1": "3 Au (1 at 3.26 and 2 at 3.27 Å)", "Ba2": "1 N at 2.81 Å and 2 Au at 3.24 Å", "Ba3": "1 N at 2.81 Å and 2 Au at 3.27 and 3.29 Å", "Au1": "6 Ba (2 at 3.26 and 4 at 3.27 Å) [octahedron, angles 75 to 105°]", "Au2": "6 Ba (2 at 3.24, 2 at 3.27 and 2 at 3.29 Å) [octahedron, angles 75 to 99°]", "N": "6 Ba at 2.81 Å [NBa₆ octahedron]"}, "shortest_distances_of_other_pairs_Å": {"Ba–Ba": 3.96}, "lowest_mixture_of_other_formulas": [{"formula": "Ba2Au", "space_group": "Fd-3m", "share_of_atoms": 0.75, "formation_energy_eV_per_atom": -0.562, "structure_is_from": "Alexandria"}, {"formula": "Ba2N", "space_group": "R-3m", "share_of_atoms": 0.25, "formation_energy_eV_per_atom": -0.59, "structure_is_from": "the Materials Project"}], "energy_above_that_mixture_meV_per_atom": 40}, "structure": {"cell": {"a": 9.142, "b": 13.134, "c": 9.175}, "sites": [["Ba", "4g", 0, 0.2484, 0], ["Ba", "4h", 0, 0.214, 0.5], ["Ba", "8l", 0.2168, 0.0016, 0.7169], ["Au", "2a", 0, 0, 0], ["Au", "4k", 0.25, 0.25, 0.7455], ["N", "2d", 0, 0, 0.5]], "relaxed_in": "r²SCAN", "before_relaxation": {"source": "a calculated one from the Alexandria database", "space_group": "C222", "cell": {"a": 9.212, "b": 13.177, "c": 9.28}, "sites": [["Ba", "4g", 0, 0.2492, 0], ["Ba", "4h", 0, 0.2158, 0.5], ["Ba", "8l", 0.2177, 0.0001, 0.7177], ["Au", "2a", 0, 0, 0], ["Au", "4k", 0.25, 0.25, 0.7457], ["N", "2d", 0, 0, 0.5]]}}, "notes_on_the_results": {"notes": ["The relaxation ended with a net 0.19 μB in its cell of 12 atoms, which counts as only a trace, so the final run had no spin."]}, "run_times": {"relaxation_and_ground_state": ["The learned potential PET-MAD, first guess at the structure, which DFT may not use (12 atoms): 11 s on 4 vCPUs (AMD EPYC).", "r²SCAN single point, 3 runs (12 atoms): from 23 s (60 k-points, light settings) to 84 s (60 k-points, spin-polarised, light settings) on 4 vCPUs (AMD EPYC), summing to 2.6 min.", "r²SCAN relaxation, 2 runs (12 atoms): 32 s (192 k-points, 4 steps) and 73 s (72 k-points, spin-polarised, 6 steps) on 16 vCPUs (AMD EPYC).", "r²SCAN single point with band energies (12 atoms, 96 k-points, bands at 76 k-points): 37 s on 16 vCPUs (AMD EPYC).", "r²SCAN single point with density of states (12 atoms, 48 k-points, 384-point k-mesh for the density of states): 19 s on 16 vCPUs (AMD EPYC).", "r²SCAN+SOC single point with density of states (12 atoms, 48 k-points, 384-point k-mesh for the density of states): 1.7 min on 16 vCPUs (AMD EPYC).", "Together these used 82 vCPU-minutes."]}}